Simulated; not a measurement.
{"formula": "La3FeGaS7", "space_group": "P6_3", "property": "phonon spectrum", "method": {"name": "harmonic phonons by finite displacements in r²SCAN", "program": "The DFT code for the forces and phonopy 4.13 for the interpolation, with our own scripts for the force constants and sums", "known_error": "In our tests of r²SCAN on magnetic insulators, mostly with a U, the highest optical frequency at Γ, without any longitudinal shift, was typically 1% from the measured one and at worst 35% (17 crystals), and the entropy, which lacks the spins' part, up to 22% too low (4)."}, "notes": ["The force constants are from frozen waves at 8 distinct wavevectors, on a superlattice that is at least 12 Å across.", "Its magnetic state has less symmetry than its space group, as has any distortion that comes with it, which can split modes, and where it makes two kinds of one named point, the softer is listed.", "The LO–TO splitting is from Born charges and ε∞ found by perturbation theory with PBEsol+U, on the crystal as relaxed in PBEsol+U, with a U of 3.5 eV on Fe, so the longitudinal modes and the highest frequency are less sure than the rest.", "The optical frequencies at Γ are without the shift of the longitudinal modes.", "The sums over the modes are given whether or not the crystal survives to each temperature, and leave out anharmonicity, thermal expansion and the spins' part.", "An instability between the calculated wavevectors could be missed, as could a weak one to a uniform strain.", "The Debye temperature is that of a Debye spectrum with the same mean frequency, and can lie far from the usual one, which rests on the sound waves.", "The dispersion's lines are in the reciprocal axes of the conventional cell, and run from Γ up to the wave that doubles the primitive cell. A point with * is interpolated, which is least sure for the lowest branches, and can make a real mode imaginary. At ζ = 0 the longitudinal modes have their shift for that direction. The moments make some equivalent directions unlike. Each line is only one of those, and its indices don't say which.", "The remaining notes are on the crystal's structure and ground state.", "r²SCAN can choose the wrong magnetic order, or give one to a crystal that really has none."], "caution": "The crystal's structure or ground state is in some doubt; see the notes after the results.", "values": {"has_imaginary_modes": false, "highest_frequency_cm-1": 387, "optical_frequencies_at_gamma_cm-1": [50, 63, 70, 71, 73, 76, 78, 80, 80, 85, 86, 96, 97, 98, 102, 108, 109, 116, 118, 123, 128, 132, 136, 137, 137, 144, 157, 160, 163, 167, 173, 175, 179, 186, 188, 190, 191, 191, 201, 202, 212, 213, 217, 218, 218, 219, 221, 234, 239, 246, 249, 250, 251, 252, 256, 267, 268, 277, 281, 288, 292, 332, 333, 340, 343, 344, 344, 377, 378], "highest_longitudinal_frequency_at_gamma_cm-1": 387, "frequencies_at_zone_boundary_cm-1": {"M": [33, 44, 47, 49, 55, 64, 71, 73, 75, 79, 80, 82, 86, 89, 91, 97, 98, 100, 106, 107, 114, 120, 122, 122, 132, 137, 142, 143, 148, 151, 155, 165, 168, 174, 181, 183, 183, 185, 189, 192, 200, 201, 205, 209, 214, 216, 217, 223, 224, 224, 235, 242, 243, 247, 249, 256, 257, 265, 268, 279, 285, 288, 292, 292, 333, 340, 342, 344, 348, 351, 377, 378], "A": [44, 44, 51, 51, 64, 64, 69, 69, 72, 72, 86, 86, 93, 93, 94, 94, 100, 100, 109, 109, 116, 116, 121, 121, 131, 131, 135, 135, 166, 166, 170, 170, 174, 174, 182, 182, 185, 185, 190, 190, 192, 192, 196, 196, 216, 216, 221, 221, 223, 223, 239, 239, 248, 248, 254, 254, 260, 260, 268, 268, 281, 281, 289, 289, 336, 336, 339, 339, 342, 342, 384, 384], "L": [45, 45, 55, 55, 64, 64, 69, 69, 72, 72, 81, 81, 88, 88, 94, 94, 103, 103, 111, 111, 120, 120, 123, 123, 127, 127, 140, 140, 160, 160, 171, 171, 177, 177, 181, 181, 186, 186, 188, 188, 194, 194, 196, 196, 211, 211, 220, 220, 225, 225, 235, 235, 248, 248, 252, 252, 260, 260, 270, 270, 282, 282, 290, 290, 336, 336, 339, 339, 343, 343, 383, 383]}, "dispersion_cm-1": {"(ζ, 0, 0)": {"ζ = 0": [0, 0, 0, 50, 63, 70, 71, 73, 76, 78, 80, 80, 85, 86, 95, 97, 98, 102, 108, 109, 116, 120, 123, 128, 134, 136, 137, 142, 144, 157, 160, 163, 167, 173, 176, 179, 188, 190, 190, 191, 198, 202, 212, 213, 213, 217, 218, 219, 221, 224, 234, 239, 246, 249, 251, 251, 254, 266, 268, 277, 281, 286, 288, 298, 333, 341, 342, 344, 345, 349, 377, 378], "ζ = 1/4*": [25, 26, 38, 52, 63, 67, 69, 72, 75, 78, 81, 82, 84, 89, 94, 96, 99, 99, 106, 110, 115, 119, 123, 127, 132, 134, 140, 143, 145, 155, 157, 164, 168, 174, 176, 181, 188, 189, 190, 191, 199, 201, 208, 212, 214, 216, 218, 220, 223, 225, 233, 237, 245, 248, 251, 254, 256, 263, 268, 280, 283, 287, 289, 297, 334, 341, 341, 344, 346, 350, 377, 378], "ζ = 1/2": [39, 44, 46, 47, 65, 67, 71, 74, 75, 79, 79, 85, 87, 89, 91, 95, 95, 99, 99, 111, 117, 119, 122, 123, 130, 134, 143, 144, 149, 149, 152, 161, 171, 173, 180, 183, 184, 186, 190, 192, 201, 201, 206, 211, 213, 217, 219, 220, 225, 226, 229, 241, 242, 248, 249, 255, 258, 261, 268, 282, 284, 287, 291, 296, 334, 341, 341, 343, 348, 352, 377, 378]}, "(ζ, ζ, 0)": {"ζ = 0": [0, 0, 0, 50, 63, 70, 71, 73, 76, 78, 80, 80, 85, 86, 95, 97, 98, 102, 108, 109, 116, 122, 123, 128, 133, 136, 137, 143, 144, 157, 160, 163, 167, 173, 175, 180, 188, 190, 191, 191, 198, 202, 212, 213, 213, 217, 218, 219, 221, 224, 234, 239, 247, 249, 251, 251, 252, 266, 268, 277, 281, 285, 288, 300, 333, 341, 342, 344, 345, 349, 377, 378], "ζ = 1/3*": [42, 44, 51, 52, 55, 60, 71, 72, 74, 81, 82, 86, 86, 90, 94, 96, 98, 100, 101, 106, 117, 119, 120, 121, 129, 139, 142, 146, 148, 149, 151, 161, 172, 175, 177, 184, 185, 186, 191, 194, 201, 202, 203, 209, 214, 215, 220, 221, 223, 224, 230, 242, 243, 247, 252, 254, 257, 261, 268, 282, 286, 288, 291, 295, 333, 340, 341, 348, 348, 349, 377, 377], "ζ = 1/2": [33, 44, 47, 49, 55, 64, 71, 73, 75, 79, 80, 82, 86, 89, 91, 97, 98, 100, 106, 107, 114, 120, 122, 122, 132, 137, 142, 143, 148, 151, 155, 165, 168, 174, 181, 183, 183, 185, 189, 192, 200, 201, 205, 209, 214, 216, 217, 223, 224, 224, 235, 242, 243, 247, 249, 256, 257, 265, 268, 279, 285, 288, 292, 292, 333, 340, 342, 344, 348, 351, 377, 378]}, "(0, 0, ζ)": {"ζ = 0": [0, 0, 0, 52, 63, 70, 71, 73, 77, 79, 80, 81, 85, 86, 96, 97, 98, 102, 108, 109, 116, 118, 123, 128, 133, 136, 137, 139, 157, 160, 163, 167, 170, 175, 179, 184, 186, 189, 190, 191, 198, 201, 202, 212, 213, 218, 218, 218, 219, 223, 239, 246, 249, 250, 251, 252, 256, 257, 267, 276, 279, 281, 288, 292, 332, 333, 341, 343, 344, 345, 378, 387], "ζ = 1/4*": [33, 36, 55, 56, 58, 59, 63, 65, 72, 79, 80, 84, 87, 90, 95, 98, 99, 100, 105, 115, 118, 120, 122, 127, 131, 132, 134, 148, 156, 159, 162, 168, 170, 174, 180, 186, 187, 189, 190, 193, 196, 199, 201, 204, 208, 212, 213, 224, 226, 229, 231, 246, 249, 250, 251, 255, 257, 257, 268, 274, 278, 285, 286, 289, 332, 335, 340, 342, 342, 343, 381, 386], "ζ = 1/2": [44, 44, 51, 51, 64, 64, 69, 69, 72, 72, 86, 86, 93, 93, 94, 94, 100, 100, 109, 109, 116, 116, 121, 121, 131, 131, 135, 135, 166, 166, 170, 170, 174, 174, 182, 182, 185, 185, 190, 190, 192, 192, 196, 196, 216, 216, 221, 221, 223, 223, 239, 239, 248, 248, 254, 254, 260, 260, 268, 268, 281, 281, 289, 289, 336, 336, 339, 339, 342, 342, 384, 384]}}, "density_of_states": {"bin_width_cm-1": 20, "percent_of_modes": [0, 1, 5, 8, 10, 6, 7, 4, 6, 11, 7, 6, 8, 4, 6, 0, 3, 5, 1, 2]}, "mean_frequency_cm-1": 184, "mean_frequency_by_element_cm-1": {"La": 103, "Fe": 131, "Ga": 186, "S": 227}, "debye_temperature_of_the_mean_frequency_K": 354, "widest_gap_cm-1": 31, "branch_groups": [{"branches": 64, "range_cm-1": [0, 301], "kinetic_energy_percent": {"S": 56, "La": 28}}, {"branches": 6, "range_cm-1": [332, 352], "kinetic_energy_percent": {"S": 81, "Ga": 18}}, {"branches": 2, "range_cm-1": [377, 387], "kinetic_energy_percent": {"S": 76, "Ga": 23}}], "zero_point_energy_meV_per_atom": 34.3, "vibrational_free_energy_meV_per_atom": {"50 K": 34, "100 K": 30, "200 K": 12, "298 K": -17, "600 K": -147, "1000 K": -379}, "vibrational_entropy_J_per_K_mol_atoms": {"50 K": 3.6, "100 K": 10.9, "200 K": 23.6, "298 K": 32.4, "600 K": 49.1, "1000 K": 61.7}, "isochoric_heat_capacity_J_per_K_mol_atoms": {"50 K": 6.8, "100 K": 14.6, "200 K": 21.1, "298 K": 23.1, "600 K": 24.4, "1000 K": 24.8}, "isochoric_specific_heat_at_298_K_J_per_g_K": 0.361, "mean_on_site_force_constant_N_per_m": {"La": 110, "Fe": 64, "Ga": 191, "S": 108}, "rms_displacement_along_one_axis_at_298_K_Å": {"La": 0.098, "Fe": 0.109, "Ga": 0.095, "S": 0.099}, "rms_displacement_along_one_axis_at_0_K_Å": {"La": 0.038, "Fe": 0.051, "Ga": 0.043, "S": 0.053}, "rms_displacement_by_axis_at_298_K_Å": {"La": {"c": 0.107, "perpendicular to c": 0.093}, "Fe": {"c": 0.101, "perpendicular to c": 0.113}, "Ga": {"c": 0.083, "perpendicular to c": 0.1}, "S": {"c": 0.1, "perpendicular to c": 0.098}}}, "structure": {"cell": {"a": 10.194, "c": 6.095}, "sites": [["La", "6c", 0.1426, 0.3738, 0], ["Fe", "2a", 0, 0, 0.207], ["Ga", "2b", "1/3", "2/3", 0.5801], ["S", "2b", "1/3", "2/3", 0.2133], ["S", "6c", 0.0886, 0.2287, 0.451], ["S", "6c", 0.0983, 0.5791, 0.7264]], "relaxed_in": "r²SCAN", "starting_structure": "a measured one from the Crystallography Open Database"}, "ground_state": {"method": "r²SCAN", "program": "dft", "energy_above_hull_meV_per_atom": 0, "magnetic_order": "antiferromagnetic", "kind_of_order_is_decided_in_this_method": false}, "notes_on_the_results": {"notes": ["The zone's boundary is listed only where a wave doubles the cell. The softest mode there has 69% of its kinetic energy on La and 23% on S, and moves the atoms mostly perpendicular to c. La moves furthest.", "The forces are those of its calculated antiferromagnetic order at 0 K.", "The remaining notes are on the crystal's structure and ground state.", "The magnetic order is undecided, since the states that were compared may fill their orbitals differently.", "A distortion to a lower symmetry strains the crystal by up to 0.6% and shifts atoms by up to 0.04 Å, which is averaged out in the structure that is given.", "Without a U, the gap in r²SCAN of a compound with moments on an open d shell can be several times too narrow."]}, "run_times": {"this_property": ["r²SCAN single point, 325 runs (spin-polarised): from 99 s (24 atoms, 96 k-points) to 9.9 min (48 atoms, 48 k-points) on 16 vCPUs (AMD EPYC), summing to 28 h.", "PBEsol+U single point, 3 runs (spin-polarised): from 65 s (24 atoms, 80 k-points) to 2.7 min (48 atoms, 40 k-points) on 16 vCPUs, summing to 4.9 min.", "PBEsol+U search for the lowest filling of the orbitals, with its SCF unconverged (48 atoms, 4 k-points, spin-polarised, light settings): 8.3 min on 4 vCPUs (AMD EPYC).", "PBEsol+U relaxation (48 atoms, 12 k-points, spin-polarised, 6 steps): 2.0 min on 16 vCPUs (AMD EPYC).", "PBEsol+U single point with band energies, 2 runs (24 atoms, 80 k-points, spin-polarised): 91 s (bands at 52 k-points) and 2.3 min (bands at 70 k-points) on 16 vCPUs (AMD EPYC).", "PBEsol+U DFPT permittivity and Born charges with their ground state (24 atoms, 32 k-points, 256-point k-mesh for the field's response in a reduced basis, spin-polarised): 21 min on 32 vCPUs (Intel Xeon).", "phonopy, phonon spectrum and thermal properties from given force constants (24 atoms): 6 s on 4 vCPUs (AMD EPYC).", "phonopy, phonon density of states from given force constants (24 atoms): 3 s on 4 vCPUs (AMD EPYC).", "phonopy, phonon dispersion from given force constants (24 atoms): 2 s on 4 vCPUs (AMD EPYC).", "Together these used 459 vCPU-hours."]}}